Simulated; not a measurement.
{"formula": "Ge", "space_group": "Fd-3m", "property": "the optical frequencies, with the atoms that move in each", "method": {"name": "lattice dynamics at Γ, starting from the crystal as relaxed in HSEsol", "program": "our DFT code", "run_in": "HSEsol", "as_run": ["Our DFT code calculated the vibrations at Γ by perturbation theory in HSEsol, for the relaxed crystal."], "in_general": "The harmonic frequencies at the zone centre of the primitive cell are calculated in the ground state's own method and magnetic order, for a metal or an insulator. They leave out the longitudinal shift, anharmonicity and the rest of the zone, so they can't show that a crystal is stable. Against 15 or more crystals' measurements, r²SCAN's and HSE06's highest frequency was typically 2 or 3% off, more if soft. Our DFT code gives the force constants, or VASP the forces on displaced atoms, from which our own scripts take them. The scripts impose the crystal's symmetry and the acoustic sum rule, and find the modes."}, "notes": ["Our DFT code calculated the vibrations at Γ by perturbation theory in HSEsol, for the relaxed crystal."], "structure": {"origin_choice": 2, "cell": {"a": 5.633}, "sites": [["Ge", "8a", 0.125, 0.125, 0.125]], "relaxed_in": "HSEsol", "starting_structure": "a measured one from the Crystallography Open Database"}, "values": {"lowest_optical_vibration_at_Γ_in_cm⁻¹": 307, "highest_vibration_at_Γ_without_the_longitudinal_shift_in_cm⁻¹": 307}, "notes_on_the_results": {"notes": ["Optical vibrations at Γ in cm⁻¹: 307 (×3).", "The root mean square of all the frequencies at Γ, with the three acoustic ones as zero, is 217 cm⁻¹."]}, "run_times": {"this_calculation": ["Our DFT code, HSEsol DFPT Γ-point phonons with their ground state (2 atoms, 1,024 k-points): 37 s on 32 vCPUs (Intel Xeon)."]}}